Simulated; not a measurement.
{"formula": "Rb2Cr2O7", "space_group": "P-1", "property": "orbital make-up of the electronic states", "method": {"name": "r²SCAN, with Löwdin's projections of the states", "program": "our DFT code", "known_error": "In our tests on 61 crystals, our DFT code and VASP agreed within 0.05 eV on a centre and 1 point on a share nine times in ten, but another choice of orbitals often changes a share by 10 to 60% of itself, and typically moves a centre by 0.1 eV, or by 0.3 for an early metal's d and 0.7 for a metal's p."}, "notes": ["Our DFT code projects the states on free atoms' orbitals, made orthogonal by Löwdin's method, and our own script averages over energy, so counts and shares are approximate.", "A shell's centre is the mean energy of the middle 80% of its filled states, over all its element's atoms, and its marks are the means around their 10% and 90% points. Its count includes its share of the bonds, so a formally empty shell has one too.", "What a shell has below the lowest energy that is counted, as in the 2s bands of N, O and F, is left out, so its count can be short.", "Energies are from the valence-band top, and states are counted down to −12 eV, or −17 for Rb 4p. A shell may have gaps between its marks, so its centre is a mean and needn't be a level. Weight in a distant band can pull a mark far out, and the centre too.", "The shares of the highest filled and the lowest empty state are means over any states that are degenerate with them. Those within 0.3 eV can differ, since a flatter band nearby can outweigh that state.", "The rest of the states lies in shells that aren't named, such as most elements' outer s, or in no orbital, as between the atoms. Most metals' empty p shells aren't projected on, so their neighbours' counts and shares take in part of that weight.", "These states are calculated without spin–orbit coupling, which would split Rb 4p.", "The remaining notes are on the crystal's structure and ground state.", "In a chromate or an alkali metal's vanadate, the gap in r²SCAN can be too wide, as four were by 15 to 23% in our tests."], "values": {"filled_shells": {"Rb 4p": {"electrons_per_atom": 6.0, "centre_eV": -7.9, "lower_mark_eV": -8.0, "upper_mark_eV": -7.7}, "Cr 3d": {"electrons_per_atom": 3.9, "centre_eV": -3.36, "lower_mark_eV": -4.2, "upper_mark_eV": -2.6}, "O 2p": {"electrons_per_atom": 4.7, "centre_eV": -1.87, "lower_mark_eV": -3.8, "upper_mark_eV": -0.3}}, "shares_within_0.3_eV_of_the_valence_band_top_percent": {"O 2p": 99, "the rest": 1}, "shares_within_0.3_eV_of_the_conduction_band_bottom_percent": {"Cr 3d": 55, "O 2p": 39, "the rest": 6}, "shares_of_the_highest_filled_state_percent": {"O 2p": 99, "the rest": 1}, "shares_of_the_lowest_empty_state_percent": {"Cr 3d": 55, "O 2p": 39, "the rest": 6}}, "structure": {"cell": {"a": 7.634, "b": 7.711, "c": 13.563, "alpha": 82.1, "beta": 87.63, "gamma": 87.13}, "sites": [["Rb", "2i", 0.0595, 0.197, 0.344], ["Rb", "2i", 0.2877, 0.6192, 0.1567], ["Rb", "2i", 0.2733, 0.2889, 0.6368], ["Rb", "2i", 0.386, 0.8789, 0.8614], ["Cr", "2i", 0.1503, 0.1308, 0.09], ["Cr", "2i", 0.2021, 0.7159, 0.415], ["Cr", "2i", 0.2103, 0.3903, 0.8941], ["Cr", "2i", 0.435, 0.7464, 0.6092], ["O", "2i", 0.0121, 0.9541, 0.845], ["O", "2i", 0.0386, 0.8451, 0.4396], ["O", "2i", 0.0731, 0.2689, 0.9842], ["O", "2i", 0.0883, 0.4893, 0.8083], ["O", "2i", 0.1283, 0.5483, 0.3746], ["O", "2i", 0.2554, 0.2467, 0.156], ["O", "2i", 0.2842, 0.9809, 0.0552], ["O", "2i", 0.3124, 0.6434, 0.5267], ["O", "2i", 0.314, 0.5269, 0.9467], ["O", "2i", 0.3323, 0.8159, 0.3326], ["O", "2i", 0.3173, 0.9034, 0.6494], ["O", "2i", 0.3493, 0.2564, 0.8476], ["O", "2i", 0.3886, 0.1822, 0.4465], ["O", "2i", 0.4802, 0.5984, 0.701]], "relaxed_in": "r²SCAN", "starting_structure": "a calculated one from the Materials Project"}, "ground_state": {"method": "r²SCAN", "program": "our DFT code", "energy_above_hull_meV_per_atom": 0, "magnetic_order": "none"}, "notes_on_the_results": {"notes": ["The highest energy at which Rb 4p holds most of the states is −7.70 eV, and the next band begins 3.05 eV above that."]}, "run_times": {"this_property": ["Our DFT code, r²SCAN single point with density of states (44 atoms, 48 k-points, 320-point k-mesh for the density of states): 10 min on 16 vCPUs (Intel Xeon)."]}}